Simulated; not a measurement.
{"formula": "CrFeRuGa", "space_group": "Imm2", "property": "Mössbauer parameters", "of": {"nucleus": "99Ru"}, "method": {"name": "r²SCAN", "program": "dft", "known_error": "In our tests its isomer shifts missed 11 measured ones by 0.06 mm/s on average, of a range of 1.9."}, "notes": ["The parameters are for atoms at rest. Velocities are for the γ ray of 89.4 keV. The coupling is eQVzz, for the excited level's tabulated quadrupole moment Q of +231 mb (Stone, IAEA, INDC(NDS)-0833, 2021).", "The hyperfine field rests on the calculated magnetic order, leaves out its orbital and dipolar parts, which can be as large, and isn't given as a value. In our tests on two oxides, with parallel spins, it was 0.9 and 2.9 times the measured one.", "The isomer shift is against Ru metal, from the density at the nucleus by a straight line that is fitted to the measured shifts of 11 sites. Four of those are complex ions, which we calculated in salts of our own choice. We haven't compared this nucleus's calculated couplings with measured ones.", "The gradients are those of the magnetic state, whose order, uneven filling of the orbitals or slight distortion can give a site a gradient or an asymmetry that the structure's symmetry forbids.", "The remaining notes are on the crystal's structure and ground state.", "r²SCAN puts the magnetic metals Cr, Fe and Co too low in energy beside many of their compounds, so one that has been made can seem unstable, most of all where that element is among its competing phases.", "r²SCAN can give a metal moments that are too large, or that the real one lacks, and can choose the wrong order."], "caution": "The crystal's structure or ground state is in some doubt; see the notes after the results.", "structure": {"cell": {"a": 3.518, "b": 3.888, "c": 7.796}, "sites": [["Cr", "2a", 0, 0, 0], ["Fe", "2b", 0, 0.5, 0.2568], ["Ru", "2b", 0, 0.5, 0.7544], ["Ga", "2a", 0, 0, 0.5078]], "relaxed_in": "r²SCAN", "starting_structure": "a calculated one from the Open Quantum Materials Database"}, "values": {"sites": {"Ru": {"isomer_shift_mm_per_s": -0.23, "quadrupole_coupling_mm_per_s": 0.28, "Vzz_1e21_V_per_m2": 3.55, "asymmetry": 0.32, "Vzz_axis": "along a", "contact_hyperfine_field_T": null}}}, "ground_state": {"method": "r²SCAN", "program": "dft", "energy_above_hull_meV_per_atom": 112, "magnetic_order": "ferrimagnetic"}, "notes_on_the_results": {"notes": ["At Ru the calculation gives a contact hyperfine field of −9.2 T, counted as positive along the crystal's net spin moment.", "By Löwdin's projections, Ru's d orbitals hold 7.45 electrons, and dxy + dx²−y² − (dxz + dyz)/2 − dz² is +0.01, with z along the axis of Vzz. These counts move charge from anions to cations, so they compare only between sites with like neighbours, and to about 0.03 electron. A positive imbalance makes Vzz more positive, but uneven p orbitals, which aren't counted, often outweigh it.", "The remaining notes are on the crystal's structure and ground state.", "The crystal's relaxation began in space group F-43m with 4 atoms in the primitive cell, and didn't keep that symmetry.", "The ground state leaves out spin–orbit coupling, which is strong on Ru, and can change or remove the moments, and with them the order and any gap."]}, "run_times": {"this_property": ["r²SCAN single point with electric field gradients (4 atoms, 20,000 k-points, spin-polarised): 7.8 min on 16 vCPUs (Intel Xeon).", "r²SCAN single point with electric field gradients (4 atoms, 8,192 k-points, spin-polarised): 6.3 min on 4 vCPUs (Intel Xeon).", "r²SCAN single point (4 atoms, 2,000 k-points, spin-polarised): 2.1 min on 4 vCPUs (Intel Xeon).", "Together these used 2.6 vCPU-hours."]}}